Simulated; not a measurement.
{"film": "amorphous In–Ga–Zn oxide (In:Ga:Zn = 4:1:1)", "defect": "two H in an oxygen vacancy", "method": "Plane-wave PAW DFT in VASP 6.6.1, with the potentials In_d, Ga_d_GW, Zn, O and H, at 450 eV, in a periodic amorphous cell of about 72 metal atoms, made self-consistent at the one k-point (¼, ¼, ¼). Each run begins with a rough one in PBEsol, which in a charged cell gives a BRMIX warning, as it starts from neutral atoms. Every run is a single point at a structure that r²SCAN relaxed in our DFT code, in a cell that a learned potential had quenched. A defect's structure is a minimum from a search about one site. It needn't be the lowest there, nor its charge the stable one. The cell has one defect for about 100 O, and a uniform background cancels any charge. Its O are matched to the perfect film's by the least movement, which also names any vacant site, and a distance from the defect is from the nearest of that site and its H. r²SCAN and LAK are meta-GGAs, and HSE06 is a screened hybrid. A shift is a core electron's binding energy, as XPS sees it, less its element's mean in the perfect cell. An initial-state shift has no hole, and is that of the depth of r²SCAN's 1s level, for the metals too. A shift with the hole comes from the cost in total energy of taking an electron from one atom's O 1s, In 3d, Ga 2p or Zn 2p shell and out of the cell, while the valence electrons relax, without spin, and the atoms and the other core electrons are held. That cost less the 1s level's depth is set against its mean over eight O, or two atoms of that metal, drawn at random from the perfect cell, and the difference is added to the initial-state shift. A defect's cell is aligned with the perfect one on the levels of the half of the atoms that lie furthest from the defect. The atoms described are any hydroxyl's O, the nearest metal to any H on metal and, where electrons are trapped, the nearby metal or pair of metals whose spheres gain most s electrons in r²SCAN. Beside an H, those must also match the metals that hold the electrons in our DFT code. If that leaves no O or no metal, the most changed one is added, which is that within 4 Å whose 1s level the defect moves most, up or down. In, Ga and Zn count as bonded to O within 2.65, 2.35 and 2.5 Å, and to H within 2.45, 2.2 and 2.25, and H to O within 1.3.", "film's_making": "The film is modelled by 7 cubic, periodic and stoichiometric cells of 174 atoms, with no surface and no hydrogen of their own. A learned potential cooled each from a melt, at 10 K/ps from 1,900 to 700 K, at no pressure. 1 more of this film's cells was dropped for beginning to crystallise. r²SCAN relaxed the cells to zero pressure, though a cube keeps a shear stress of about 1 GPa, and aged them: it put a vacancy (neutral, and +2) or a proton at each O, or a hydride beside each metal atom, relaxed, undid that and relaxed again, and kept any form that was over 0.04 eV lower with no O–O or metal–metal bond. A wider search can still find lower ones. A sputtered or ALD film isn't made so, and its structure may differ.", "known_errors": "An initial-state shift can have the wrong sign beside a defect: in our first 450 or so defects, r²SCAN's hole added 0.4 to 1.0 eV at a hydroxyl, and took 0.3 to 1.0 eV from a metal with trapped electrons, 0.2 ± 0.1 from a hydride's metal and 0.1 ± 0.2 from an O beside a vacancy. Beside a charged defect that was alone, with no free carriers, the shifts would be roughly 0.2 eV higher for each positive charge and lower for each negative one, which can be 100% of them, and that isn't added. The few drawn atoms leave the zero of the shifts with a hole unsure by about 0.04 eV, or 8% of a shift of 0.5 eV. In five defects' cells, a cutoff of 600 eV or four k-points moved r²SCAN's shifts by at most 0.01 eV, or 2% of their mean size. Between gases, such shifts were within about 5% of those of PySCF with all electrons, though each metal had only two or three gases. No larger cell was tried, and no second code has repeated a film.", "lab_check": "Against hydroxyls' measured O 1s shifts in eight crystalline hydroxides and oxyhydroxides, r²SCAN's were 14% (0.16 eV) off on average, mostly too small, which passes our bar of 25%. LAK's and HSE06's were 12% off. In amorphous InGaZnO₄, ZnGa₂O₄ and ZnAl₂O₄, seven separations of O 1s from a metal's line, less the same in that metal's own oxide, were 92% (0.23 eV) off in r²SCAN, which misses that bar, though the sources themselves scatter by 0.1 to 0.3 eV. The shifts of metal–metal bonds in GaSe and InSe had the right sign and were 33% too small, but are too few for a test. No shift at a vacancy or a hydride was checked.", "series": "XPS shifts: pairs of H in oxygen vacancies in amorphous In–Ga–Zn oxide (In:Ga:Zn = 4:1:1)", "cell": {"name": "cell 2, site 171", "atoms_with_no_defect": "In48 Ga12 Zn12 O102", "side_Å": 13.23, "film's_density_g/cm³": 6.37}, "charge": "+2", "hydrogen_is": "one H on metal and a hydroxyl", "metals_about_the_vacant_site_in_the_perfect_film": "In3Ga", "atoms_within_4_Å_of_the_defect_or_described_below,_by_their_numbers_in_this_cell,_xyz_in_Å": "the vacant site: 0.27 0.24 -0.17; H 173: 0.00 0.00 0.00; H 174: 1.57 -2.87 0.50; O 129: 2.05 -2.02 0.37; O 94: 0.33 -4.23 0.61; In 47: -1.57 -0.89 -0.96; In 19: 1.13 -0.60 1.71; In 11: -0.86 1.94 0.64; Ga 49: 2.20 1.53 -0.70; O 133: 3.25 -4.45 1.35; O 82: 0.75 2.65 -0.45; Ga 58: 0.01 -3.92 -1.19; In 17: 2.03 -1.69 -1.79; O 150: -2.55 0.61 0.36; O 91: 0.47 1.36 2.23; O 93: -0.02 -2.15 -1.61; Zn 60: 2.52 -3.29 3.00; O 161: 2.77 0.70 0.87; O 87: 2.32 0.31 -2.06; In 29: -0.84 -3.28 2.09; In 28: 1.90 -5.78 0.45; In 9: 4.48 -3.60 -0.12; O 112: 1.50 -4.93 -1.85; O 117: -0.42 -1.40 2.78; O 159: -2.06 0.73 -2.33; O 164: 2.82 -1.26 2.96; O 155: -2.12 -2.37 0.58; O 141: 3.75 -2.91 -1.98; O 105: 0.73 -3.90 3.70; Zn 65: 4.28 -0.49 1.48; O 110: 5.26 -1.84 0.47; O 172: -2.14 3.25 -0.54; In 14: 2.40 2.20 2.43; Ga 59: -1.05 1.31 -3.73; In 1: -3.44 -0.37 1.96", "atoms": [{"line": "O 1s of atom 129", "is": "a hydroxyl's O", "neighbours_(and_how_many_O_each_metal_has)": "In at 2.16 Å (5 O), In at 2.18 Å (5 O); H at 0.982 Å", "from_the_defect_Å": 0.98, "in_the_perfect_film": "Zn at 2.06 Å (4 O), In at 2.11 Å (5 O), In at 2.31 Å (6 O), In at 2.33 Å (5 O)", "moved_from_there_Å": 0.75, "initial-state_shift_in_r²SCAN_eV": 0.77, "of_which_the_change_from_the_perfect_film_eV": 1.05, "shift_with_the_hole_eV": {"r²SCAN": 1.24, "LAK": 1.4, "HSE06": 1.24}}, {"line": "In 3d of atom 47", "is": "the nearest metal to an H on metal", "neighbours": "O at 2.10, 2.14, 2.18, 2.21 and 2.23 Å; H at 2.05 Å; nearest metal In at 3.21 Å", "from_the_defect_Å": 2.05, "in_the_perfect_film": "O at 2.10, 2.17, 2.19, 2.20, 2.23 and 2.26 Å; nearest metal In at 3.28 Å", "moved_from_there_Å": 0.12, "initial-state_shift_in_r²SCAN_eV": 0.08, "of_which_the_change_from_the_perfect_film_eV": 0.26, "shift_with_the_hole_eV": {"r²SCAN": -0.02, "LAK": -0.02, "HSE06": -0.03}}], "other_atoms_within_4_Å": {"columns": "the atom (and its neighbours), its distance from the defect in Å, its initial-state shift in r²SCAN, and the change in that from the perfect film, in eV", "rows": ["O 94 (In2Ga) 1.84 0.37 0.32", "In 19 (5 O and 1 H, was 6 O) 2.14 0.27 0.34", "In 11 (5 O and 1 H, was 6 O) 2.19 0.29 0.41", "Ga 49 (4 O, was 5 O) 2.38 0.20 0.29", "O 133 (In3Zn) 2.46 0.28 0.05", "O 82 (In2Ga, was In2GaZn) 2.47 0.05 0.23", "Ga 58 (4 O) 2.53 0.13 0.24", "In 17 (5 O) 2.61 0.08 0.29", "O 150 (In4) 2.64 0.41 0.29", "O 91 (In4) 2.65 0.19 0.47", "O 93 (In2Ga) 2.68 0.02 0.27", "Zn 60 (4 O) 2.71 0.14 0.17", "O 161 (In2GaZn) 2.74 0.64 0.65", "O 87 (In2Ga) 2.79 0.64 0.47", "In 29 (5 O) 2.92 -0.04 0.12", "In 28 (6 O) 2.93 0.19 0.15", "In 9 (5 O) 3.06 0.04 -0.06", "O 112 (In3Ga) 3.12 0.30 0.00", "O 117 (In3) 3.14 -0.32 0.15", "O 159 (In2Ga) 3.19 0.00 0.18", "O 164 (InGaZn2, was InGaZn) 3.20 0.66 0.63", "O 155 (In3, was In4) 3.24 -0.22 0.05", "O 141 (In3, was In4) 3.30 -0.01 -0.09", "O 105 (In3Zn) 3.47 0.17 0.06", "Zn 65 (4 O) 3.74 0.29 0.12", "O 110 (In2Zn, was In3Zn) 3.83 -0.07 0.12", "O 172 (In3Zn) 3.87 0.19 0.25", "In 14 (5 O) 3.89 0.27 0.32", "Ga 59 (4 O) 3.94 -0.11 0.06", "In 1 (5 O, was 6 O) 3.98 0.19 0.10"]}, "initial-state_shifts_in_r²SCAN_of_the_cell's_100_O_other_than_a_hydroxyl's": {"mean_change_from_the_perfect_film_of_the_17_within_4_Å_eV": 0.24, "greatest_eV": {"here": 0.91, "at_the_same_sites_in_the_perfect_film": 0.87}, "number_over_+0.8_eV": {"here": 1, "at_the_same_sites_in_the_perfect_film": 1}}, "rough_addition_to_the_shifts_beside_the_defect_if_it_were_alone,_with_no_background_or_free_carriers,_as_a_point_charge_in_the_film's_calculated_static_permittivity_eV": 0.36, "mean_seconds_for_one_hole_on_16_vCPUs,_with_the_last_two_starting_from_r²SCAN's_orbitals": {"the start in PBEsol": 294, "r²SCAN": 464, "LAK": 674, "HSE06": 3007}, "run_times": ["r²SCAN ground state, with core levels and field gradients, in VASP, 2 runs (174 to 175 atoms): 720 to 924 s each on 16 vCPUs (AMD EPYC).", "single points with a core hole in r²SCAN, then LAK, then HSE06, in VASP, 2 runs (175 atoms): 4,075 to 4,804 s each on 16 vCPUs (AMD EPYC).", "LAK ground state, with core levels and field gradients, in VASP (175 atoms): 714 s on 16 vCPUs (Intel Xeon).", "HSE06 ground state, with core levels and field gradients, in VASP (175 atoms): 3,026 s on 16 vCPUs (Intel Xeon)."]}